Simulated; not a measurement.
{"film": "amorphous In–Sn–Zn oxide (In:Sn:Zn = 4:1:1)", "defect": "an oxygen vacancy", "series": "Oxygen vacancies in amorphous In–Sn–Zn oxide (In:Sn:Zn = 4:1:1), from site to site", "method": "Plane-wave PAW DFT in our DFT code, at the one k-point (¼, ¼, ¼) and at the film's own fixed lattice. r²SCAN found the structures, with the middle of a smooth cutoff at 330 eV in the searches and then at 540 eV. HSE06, DD-PBE0 and HISS are single points at those structures, at 510 eV. DD-PBE0 has 1/ε∞ = 0.248 of exact exchange, by the film's calculated ε∞, and HISS is a double range-separated hybrid. An even number of electrons was relaxed without spin, and then tested for a lower magnetic state in r²SCAN, but in the hybrids only at saddles with a narrow gap. \"HSE06, relaxed\" is no single point, but has each structure converged again in HSE06. At each charge DFT relaxed starting structures about the site, and for a full shell that stayed there a learned potential proposed more. The lowest form at the site was taken, which needn't be the lowest in the cell. Where hops were searched, it then settled, step by step, into any lower minimum that it reaches with its electrons kept, either over less than 0.2 eV or, if that minimum is no hop away, by a way no higher than its lowest hop. Values are for the settled form unless they say otherwise. A vacancy lies at that O site of the perfect film which is left over when all O are matched to those by the least movement, so it can move while trapped electrons stay on some of the same metals. An ionised one often settles at another site, and its main level then includes that move. Annealing, which wasn't done, would let an ionised one find lower sites and the glass close up further about it, and so raise its levels. Where no other start held two electrons, some moved metals or an O by 1 to 3 Å to make room for them, and how fast such a form arises is unknown. A formation energy has the Fermi level at the conduction edge, counts O from ½O₂ and H from ½H₂ at rest, and has Kumagai and Oba's correction for a charge's images. A level (q/q′) is the Fermi level at which those charges tie. Levels are counted from the same method's conduction edge in the perfect cell, with its atoms at rest, so a negative one is in the gap and a positive one in the band. That edge is at Γ, from a 2×2×2 mesh. Electrons that spread over more than a quarter of the atoms are the band's, and give no value. Atoms' shares and charges, lengths and harmonic wavenumbers are r²SCAN's. A free energy adds the ideal gas and three modes for each atom that comes or goes, and no other change in the film's vibrations or edges. To see whether the glass itself had relaxed, each full shell's form was undone, with any missing O put back in the best of up to 25 holes. A form one hop away wasn't, and may include such a gain. It's the end of one of the lowest few hops, and others may end lower. A metal counts as bonded to O and to H within 2.65 and 2.45 Å for In, 2.6 and 2.35 Å for Sn and 2.5 and 2.25 Å for Zn. A bond to O is broken or made if it passes that by 0.15 Å on both sides. Coordinates are in Å from the O, the vacant site, the H or the middle of two H.", "film's_making": "The film is modelled by 6 cubic and periodic cells of 150 atoms, with no surface and no hydrogen of their own. They're fully oxidised (In at +3, Sn at +4, Zn at +2), so no cation dopes them, and they have no carriers. A learned potential cooled each from a melt, at 30 K/ps from 1,900 to 700 K, at no pressure. Its cations began mixed at random, and cells so small can't show whether they would separate. r²SCAN relaxed the cells to zero pressure, though a cube keeps a shear stress, mostly of 1 to 2 GPa, and aged them: it put a vacancy (neutral, and +2) or a proton at each O, or a hydride beside each metal atom, relaxed, undid that and relaxed again, and kept forms that were over 0.04 eV lower with no O–O or metal–metal bond. A wider search can still find lower ones. A sputtered or ALD film isn't made so, and its structure may differ.", "known_errors": "A random sample of defects was repeated, across some tens of amorphous oxides of In or Sn with various other cations. At the same structures, 34 r²SCAN levels differed in VASP by 0.03 eV, and 70 formation energies by 0.05 (root mean squares; 2 and 4% of the gap). From each method's conduction edge, 136 levels lay on average 0.53 eV higher in r²SCAN than in the RPA with G₀W₀'s edge, and 0.38 higher in HSE06 (20 and 14% of G₀W₀'s gap). DD-PBE0's and HISS's differed from the RPA's by 2 and 4% of it (root mean squares), though their gaps are 19 and 23% wider. None of those was a one-electron level, or that of a hydroxyl's own search. The following tests are of the same methods in amorphous In–Ga–Zn oxides, and not in this film. At 34 sites r²SCAN's search was repeated with twice the effort and another seed. Of their 60 forms, 49 kept their energy within 0.05 eV. Seven came out lower, by up to 0.4 eV (about 30% of r²SCAN's gap), and four higher, by up to 0.75. Forms in five compositions were relaxed again in cells eight times as large, in r²SCAN at the lower cutoff and with no new search. Some bare vacancies then gave their electrons to the band, and fell by 0.4 to 1.5 eV (30% of r²SCAN's gap or more), so the small cell can hold forms that a film wouldn't. They were all three neutral ones whose filled level lay within 0.3 eV of the conduction edge, three of 13 from there to 0.7, and seven of nine at +1 within 0.6, but none of 13 deeper forms. With electrons kept at the defect, 39 levels moved by 0.05 eV (root mean square; 4% of that gap), and 81 formation energies by 0.06, but 20 others, in which more than five atoms move over 0.5 Å, by 0.18 (15%). Where the ionised vacancy barely stays at its site, how far it settles depends on the search. ", "lab_check": "Nothing that this method gives for defects in this film has been checked against measurements. Against six measured amorphous oxides with Sn or Mg, HSE06's gaps were on average 31% too narrow, and HISS's and DD-PBE0's 12 and 15% off (root mean squares). What follows is of the same method in oxides of In, Ga and Zn alone. We found no measured thermodynamic level or formation energy of this defect in an amorphous film, so those and their trends with composition are unchecked. In crystalline ZnO, each method makes the vacancy deep, with no stable +1 charge, as is observed. Its filled level's depth there was 32% (1.0 eV) less than its absorption peak's energy in HSE06, which misses our bar of 0.8 eV, and 9 to 11% less in DD-PBE0 and HISS. With no bar set, 53 neutral vacancies' filled levels in amorphous InGaZnO₄ were compared with the mean optical depths of states in two sorts of transistor, which were put down to vacancies only by comparison with DFT. On average HSE06's were 17 and 31% too shallow, DD-PBE0's 36 and 13% too deep, and HISS's within 15%. HSE06's gap of amorphous InGaZnO₄ is 21% under measured ones, and DD-PBE0's and HISS's are 8 to 9% over.", "cell": {"atoms": "In40 Sn10 Zn10 O90", "side_Å": 12.41, "film's_density_g/cm³": 6.72}, "site": "cell 3, site 130 (In3Zn), an O that was chosen at random, apart from its cell's others", "that_O_in_the_perfect_film": {"its_metals_(and_how_many_O_each_has)": "Zn at 1.95 Å (5 O), In at 2.14 Å (5 O), In at 2.15 Å (5 O), In at 2.18 Å (6 O)", "Bader_charge_e": -1.27, "electron's_potential_energy_over_the_mean_at_O_eV": -0.2, "atoms_within_3.5_Å_xyz": "O 0.00 0.00 0.00; Zn 1.38 0.76 -1.15; In -0.10 -0.67 2.03; In -1.73 1.11 -0.63; In -0.08 -2.02 -0.82; O -1.42 -2.06 0.94; O -2.28 0.75 1.51; O 0.34 -0.95 -2.67; O 2.61 -1.02 -0.57; O -0.39 2.19 -1.86; O 2.60 1.64 0.11; O 0.31 1.18 3.00; O -2.97 -0.45 -1.27; O 2.08 -0.77 2.46; O 0.92 -3.17 0.73"}, "cell's_gap_eV": {"r²SCAN": 0.91, "HSE06": 1.93, "DD-PBE0": 2.6, "HISS": 2.84, "HSE06, relaxed": 2.03}, "calculated_static_permittivity_in_the_correction": 15.4, "charges": [{"charge": "+2", "starting_structures": "27, of which 2 went to another place or bonding", "film's_change": {"furthest_move": "O by 1.32 Å", "move_over_0.5_Å": "8 O, 1 Sn, 3 In and 1 Zn", "bonds_broken": "6 In–O, 2 Sn–O and 1 Zn–O", "bonds_made": "5 In–O, 1 Sn–O and 1 Zn–O"}, "atoms_within_3.5_Å_xyz": "O -0.24 -0.31 -1.64; Zn 1.13 1.09 -1.17; In 0.14 -2.05 -0.55; O -1.22 -1.77 1.11; In -1.89 1.28 -1.02; O -2.22 0.94 1.02; O 2.39 -1.09 -0.45; O 2.21 1.52 0.31; In 0.27 -1.08 2.51; O -0.37 2.41 -1.79; O 0.29 0.95 3.01; In -3.19 -1.09 0.61; O -3.02 -0.40 -1.59; O 0.99 -3.17 1.03", "formation_energy_eV": {"r²SCAN": 1.83, "HSE06": 1.65, "DD-PBE0": 2.26, "HISS": 2.51, "HSE06, relaxed": 1.76}, "of_which_the_images'_correction_in_r²SCAN_eV": 0.36, "a_lower_form_one_hop_away": {"hop": "the vacancy moves", "barrier_in_r²SCAN_eV": 0.24, "formation_energy_eV": {"r²SCAN": 1.05, "HSE06": 1.04, "DD-PBE0": 1.64, "HISS": 2.1, "HSE06, relaxed": 1.13}}}, {"charge": "+1", "starting_structures": "1, of which 1 gave electrons to the conduction band", "no_form": "r²SCAN found none here, and the hybrids weren't tried."}, {"charge": "0", "starting_structures": "60, of which 54 gave electrons to the conduction band and 6 went to another place or bonding", "no_form": "r²SCAN found none here, and the hybrids weren't tried."}], "level_(+2/0)_from_the_conduction_edge_eV": "None was found: in r²SCAN no starting structure held further electrons at the defect while that stayed at its site, so there it's a shallow donor.", "notes": ["At charge +2, the film doesn't go back once the defect is undone, but in r²SCAN stays 0.12 eV over where it began."], "note_on_the_runs": "A run of rough relaxations has up to four, with the time of all and the steps of the longest.", "run_times": ["rough r²SCAN relaxations of a search, in our DFT code, 32 runs (149 to 150 atoms): 116 to 1,588 s each on 4 vCPUs (AMD EPYC, Intel Xeon).", "relaxations with a learned potential, and not DFT (149 atoms): 8 s on one shared H100.", "r²SCAN relaxation and single point, in our DFT code, 3 runs (149 to 150 atoms): 190 to 462 s each on 8 vCPUs (Intel Xeon).", "single points in HSE06, DD-PBE0, HISS, with the search for lower states, in our DFT code (149 atoms): 681 s on 16 vCPUs (AMD EPYC).", "HSE06 relaxation and single point, in our DFT code (149 atoms): 469 s on 16 vCPUs (AMD EPYC).", "the molecule O₂ in each method, in our DFT code (2 atoms): 44 s on one H200.", "r²SCAN force constants by finite differences, in our DFT code (150 atoms): 308 s on 8 vCPUs (Intel Xeon).", "single points in HSE06, DD-PBE0, HISS, with the search for lower states, in our DFT code (150 atoms): 49 s on one H100.", "HSE06 relaxation and single point, in our DFT code (150 atoms): 26 s on one H100.", "single points in r²SCAN, HSE06, DD-PBE0, HISS, with the search for lower states, in our DFT code (150 atoms): 98 s on one H100.", "single points in HSE06, with the search for lower states, in our DFT code (150 atoms): 40 s on one H100."]}